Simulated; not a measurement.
{"formula": "SiAs4Se8", "space_group": "F-43m", "property": "point defect", "of": {"defect": "Se vacancy", "site": ["Se", "16e", 0.6193, 0.6193, 0.6193]}, "method": {"name": "DD-RSH-CAM supercell at one k-point, with the atoms held where r²SCAN+rVV10 left them after a search in PBEsol, and corrected for its size", "program": "VASP 6.6.1, with our DFT code for the band gap and the permittivities, our DFT code for the step to the valence-band top, and pydefect 0.10.1 for the correction", "known_error": "Seven anion vacancies' levels were 0.2 eV from measured ones on average. Any check of this hybrid's levels against measurement, here or in the notes, used r²SCAN's step from the supercell's highest filled level to the valence-band top. None was repeated with the hybrid's own step, which is used here. That step is calculated in our DFT code, and is taken to be the same in VASP."}, "caution": "Some of these results are doubtful; see the notes after them.", "values": {"host_band_gap_eV": 1.0, "stable_charges": [2, 0], "further_charges_may_be_stable": true, "transition_levels": [{"charges": "+2/0", "above_valence_band_eV": 0.4, "below_conduction_band_eV": 0.6}]}, "structure": {"cell": {"a": 10.911}, "sites": [["Si", "4a", 0, 0, 0], ["As", "16e", 0.3853, 0.3853, 0.3853], ["Se", "16e", 0.1207, 0.1207, 0.1207], ["Se", "16e", 0.6193, 0.6193, 0.6193]], "relaxed_in": "r²SCAN+rVV10", "starting_structure": "a calculated one from the Open Quantum Materials Database"}, "ground_state": {"method": "r²SCAN+rVV10", "program": "our DFT code", "energy_above_hull_meV_per_atom": 49, "magnetic_order": "none"}, "notes_on_the_results": {"notes": ["Charges from +2 to 0 were calculated, in a supercell of 52 atoms whose images lie 10.9 Å apart. There, at one mean-value k-point, away from Γ, VASP relaxed eight defect structures with PBEsol, and then, with r²SCAN+rVV10, the best at each charge that the defect held. A relaxation stops, often at its first step in the second functional, once it is predicted to gain under 4 meV more in the first or 8 meV in the second, and that gain is counted. One that runs out of steps may have up to 50 meV left. The size correction (after Kumagai and Oba) uses a static permittivity of 28. Of two sites it is on the one that is lowest at a charge of +2, by 0.06 eV in PBEsol. Its other charges were started only there, and on another site its levels may differ.", "VASP then ran DD-RSH-CAM on three of the defect's structures and on the perfect cell, with the atoms held. Those are the states that were stable in r²SCAN or might become so, and the hybrid hasn't tested any other charge. The valence-band top is the perfect cell's highest level, moved by DD-RSH-CAM's own step from its k-point to the true top, and the gap of 1.0 eV is DD-RSH-CAM's by our DFT code. The step from the perfect cell's highest filled level to the valence-band top is 0.39 eV, by two DD-RSH-CAM runs in our DFT code on r²SCAN+rVV10's structures: the perfect supercell at its one k-point, and the crystal's own cell on a k-mesh. Having only one k-point shifts that level, usually downwards through the exact exchange, and counting the step from it cancels that error. DD-RSH-CAM's share of exact exchange falls from 100% at short range to 8% at long range, which is the inverse of the crystal's electronic permittivity, and is half way between at 0.4 Å.", "As the Fermi level rises through the gap, the defect's charge goes from +2 to 0. (+2/0) lies 0.40 eV above the valence-band top and 0.60 eV below the conduction-band bottom. It takes more than one electron at once (negative U), and there the charge +1 lies 0.34 eV higher. No negative state was found to be stable in the gap.", "Counting from the valence-band top, the study from r²SCAN+rVV10's energies, in HSE06's gap of 1.0 eV, has (+2/0) at 0.25 eV. That puts (+2/0) 0.78 eV below HSE06's conduction-band bottom.", "At a charge of +2, its 3 nearest As (at first 2.56 Å away) move about 0.35 Å outwards. At a charge of 0, its 3 nearest As (at first 2.56 Å away) move by up to 0.4 Å outwards and 0.5 Å inwards.", "No run was made at a negative charge, since the search stops where PBEsol shows no level of the defect's own for more electrons, so such a state isn't ruled out. Not every starting structure settled in the search for a distortion that traps an electron at a charge of +2, so a lower state at a charge of +1 may have been missed.", "The remaining notes are on the crystal's structure and ground state.", "At its size, the gap in r²SCAN+rVV10 is typically 20 to 40% too narrow, by our tests, and can be under half the real one."]}, "run_times": {"this_property": ["Our DFT code, r²SCAN DFPT permittivity and Born charges with their ground state (13 atoms, 4×4×4 k-mesh, 6×6×6 k-mesh for the density and further k-points of its own for the field's response): 38 s on 16 vCPUs (AMD EPYC).", "Our DFT code, RPA@r²SCAN dielectric matrix at one q-point with its ground state (13 atoms, 1 k-point, 1,355 empty bands, 150 eV screening cutoff): 23 s on 16 vCPUs (Intel Xeon).", "Our DFT code, DD-RSH-CAM single point (13 atoms, 4×4×4 k-mesh): 63 s on 16 vCPUs (AMD EPYC).", "Our DFT code, r²SCAN single point, 2 runs (13 atoms): 17 s (5×5×5 k-mesh) and 18 s (3×3×3 k-mesh) on 4 vCPUs (Intel Xeon Platinum 8259CL).", "Our DFT code, r²SCAN single point with band energies, 2 runs (13 atoms, 4×4×4 k-mesh): 17 s (bands at 21 k-points) and 30 s (bands at 34 k-points) on 4 vCPUs.", "Our DFT code, HSE06 single point (13 atoms, 4×4×4 k-mesh): 64 s on 16 vCPUs (AMD EPYC).", "Our DFT code, r²SCAN single point with band energies (13 atoms, 4×4×4 k-mesh, bands at 4 k-points): 14 s on 4 vCPUs (AMD EPYC).", "Our DFT code, r²SCAN DFPT Γ-point phonons, permittivity and Born charges with their ground state (13 atoms, 4×4×4 k-mesh, 6×6×6 k-mesh for the density and further k-points of its own for the field's response): 80 s on 16 vCPUs (AMD EPYC).", "pydefect, finite-size charge corrections, 9 runs: 2 to 3 s each on 4 vCPUs, summing to 21 s.", "Our DFT code, DD-RSH-CAM single point of the perfect supercell for the step to the valence-band top (52 atoms, 1 k-point): 52 s on 16 vCPUs (Intel Xeon).", "Our DFT code, DD-RSH-CAM single point with band edges for the step to the valence-band top (13 atoms, 80 k-points): 2.4 min on 16 vCPUs (Intel Xeon).", "Its runs, timed or not, include those on the perfect crystal, and the semilocal search for the defect's structures."]}}